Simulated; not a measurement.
{"formula": "Y4MgZn", "space_group": "P4/mmm", "property": "altermagnetism and spin splitting", "method": {"name": "r²SCAN", "program": "dft", "known_error": "Its classing of a given order agreed with a second analysis for all 137 antiferromagnets in our tests, so it is as sure as the calculated order and structure."}, "notes": ["The remaining notes are on the crystal's structure and ground state.", "r²SCAN can give a metal moments that are too large, or that the real one lacks, and can choose the wrong order."], "caution": "The crystal's structure or ground state is in some doubt; see the notes after the results.", "values": {"is_altermagnet": false, "largest_spin_moment_within_a_sphere_μB": 0.3}, "structure": {"cell": {"a": 3.63, "c": 12.786}, "sites": [["Y", "2g", 0, 0, 0.3624], ["Y", "2h", 0.5, 0.5, 0.1665], ["Mg", "1a", 0, 0, 0], ["Zn", "1d", 0.5, 0.5, 0.5]], "relaxed_in": "r²SCAN", "starting_structure": "a calculated one from the Alexandria database"}, "ground_state": {"method": "r²SCAN", "program": "dft", "energy_above_hull_meV_per_atom": 29, "magnetic_order": "antiferromagnetic", "kind_of_order_is_decided_in_this_method": false}, "notes_on_the_results": {"notes": ["In the calculated order, spins are opposed in all of the Y1–Y1 pairs at 3.52 Å and in none of the Y1–Y2 pairs at 3.59 Å. An element's sites are numbered as they come in the structure. The real crystal's pattern can be another.", "It isn't an altermagnet, since a translation takes one spin's atoms to the other's, which makes the two spins' bands the same at every k-point. None of the orders that were searched is one.", "The remaining notes are on the crystal's structure and ground state.", "The magnetic order is undecided, since the lowest states are too close to rank with confidence."]}}